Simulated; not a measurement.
{"formula": "Ti3Mn2Ga", "space_group": "P4/mmm", "property": "electric field gradients and quadrupole couplings", "method": {"name": "r²SCAN", "program": "dft", "known_error": "In our tests on 74 crystals, 83 quadrupole couplings of various elements lay typically 10% from the measured ones, and within 25% four times in five, though small ones can be far off."}, "notes": ["The gradients are for atoms at rest. Vzz is the tensor's principal value of largest size. A coupling is the size of eQVzz/h, for the isotope's tabulated quadrupole moment Q (Stone, IAEA, INDC(NDS)-0833, 2021). A site's number counts its element's sites in the structure's order."], "caution": "Some of these results are doubtful; see the notes after them.", "structure": {"cell": {"a": 3.042, "c": 9.015}, "sites": [["Ti", "1a", 0, 0, 0], ["Ti", "2g", 0, 0, 0.3131], ["Mn", "2h", 0.5, 0.5, 0.1698], ["Ga", "1d", 0.5, 0.5, 0.5]], "relaxed_in": "r²SCAN", "starting_structure": "a calculated one from the Open Quantum Materials Database"}, "values": {"sites": {"Ti1": {"Vzz_1e21_V_per_m2": -1.4, "asymmetry": 0.0, "isotope": "49Ti", "quadrupole_coupling_size_MHz": 8.34, "highest_NQR_line_MHz": 1.79}, "Ti2": {"Vzz_1e21_V_per_m2": 1.46, "asymmetry": 0.0, "isotope": "49Ti", "quadrupole_coupling_size_MHz": 8.74, "highest_NQR_line_MHz": 1.87}, "Mn": {"Vzz_1e21_V_per_m2": 2.44, "asymmetry": 0.0, "isotope": "55Mn", "quadrupole_coupling_size_MHz": 19.5, "highest_NQR_line_MHz": 5.84}, "Ga": {"Vzz_1e21_V_per_m2": -3.53, "asymmetry": 0.0, "Vzz_axis": "along c (towards a neighbouring Mn)", "isotope": "69Ga", "quadrupole_coupling_size_MHz": 14.6, "highest_NQR_line_MHz": 7.3}}}, "ground_state": {"method": "r²SCAN", "program": "dft", "energy_above_hull_meV_per_atom": 17, "magnetic_order": "none"}, "notes_on_the_results": {"notes": ["By Löwdin's projections, Ga's p orbital along the axis of Vzz holds 1.01 electrons, and the two across it 0.85 each on average. These counts move charge from anions to cations, so they compare only between sites with like neighbours, and to about 0.03 electron. In our tests an imbalance of under 0.2 electron followed the gradient poorly.", "At Ti1, Ti2 and Mn, a coarser mesh of k-points may change the gradient by up to a quarter, or by 0.04 × 10²¹ V/m² where it is small."]}, "run_times": {"this_property": ["r²SCAN single point with electric field gradients (6 atoms, 4,704 k-points): 11 s on 16 vCPUs (AMD EPYC).", "r²SCAN single point with electric field gradients (6 atoms, 2,250 k-points): 22 s on 4 vCPUs (AMD EPYC).", "r²SCAN single point (6 atoms, 1,024 k-points): 17 s on 4 vCPUs (AMD EPYC).", "Together these used 5.5 vCPU-minutes."]}}